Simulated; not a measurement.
{"formula": "NaLuGeO4", "space_group": "Pnma", "property": "orbital make-up of the electronic states", "method": {"name": "r²SCAN, with Löwdin's projections of the states", "program": "our DFT code", "known_error": "In our tests on 61 crystals, our DFT code and VASP agreed within 0.05 eV on a centre and 1 point on a share nine times in ten, but another choice of orbitals often changes a share by 10 to 60% of itself, and typically moves a centre by 0.1 eV, or by 0.3 for an early metal's d and 0.7 for a metal's p."}, "notes": ["Our DFT code projects the states on free atoms' orbitals, made orthogonal by Löwdin's method, and our own script averages over energy, so counts and shares are approximate.", "A shell's centre is the mean energy of the middle 80% of its filled states, over all its element's atoms, and its marks are the means around their 10% and 90% points. Its count includes its share of the bonds, so a formally empty shell has one too.", "What a shell has below the lowest energy that is counted, as in the 2s bands of N, O and F, is left out, so its count can be short.", "Energies are from the valence-band top, and states are counted down to −12 eV, or −17 for Ge 4s. A shell may have gaps between its marks, so its centre is a mean and needn't be a level. Weight in a distant band can pull a mark far out, and the centre too.", "The shares of the highest filled and the lowest empty state are means over any states that are degenerate with them. Those within 0.3 eV can differ, since a flatter band nearby can outweigh that state.", "The d shell of Lu is wide enough to take in part of the neighbours' states, so its weight in the filled states can be too high.", "r²SCAN puts Lu's filled 4f levels too high, so their centre is too shallow, and their share of the highest filled states can be too high.", "These states are calculated without spin–orbit coupling, which would split Lu 4f.", "The remaining notes are on the crystal's structure and ground state.", "The gap in r²SCAN is typically 20 to 30% too narrow, by our tests."], "caution": "Some of these results are doubtful; see the notes after them.", "values": {"filled_shells": {"Lu 5d": {"electrons_per_atom": 1.1, "centre_eV": -2.46, "lower_mark_eV": -4.6, "upper_mark_eV": -0.8}, "Lu 4f": {"electrons_per_atom": 14.0, "centre_eV": -1.37, "lower_mark_eV": -1.8, "upper_mark_eV": -0.8}, "Ge 4s": {"electrons_per_atom": 0.5, "centre_eV": -6.32, "lower_mark_eV": -6.4, "upper_mark_eV": -5.7}, "Ge 4p": {"electrons_per_atom": 1.0, "centre_eV": -3.52, "lower_mark_eV": -4.1, "upper_mark_eV": -2.2}, "O 2p": {"electrons_per_atom": 5.0, "centre_eV": -1.84, "lower_mark_eV": -4.4, "upper_mark_eV": -0.4}}, "shares_within_0.3_eV_of_the_valence_band_top_percent": {"O 2p": 82, "Lu 4f": 15, "Lu 5d": 1, "the rest": 2}, "shares_within_0.3_eV_of_the_conduction_band_bottom_percent": {"Ge 4s": 10, "O 2p": 10, "Lu 5d": 3, "Ge 4p": 1, "the rest": 76}, "shares_of_the_highest_filled_state_percent": {"O 2p": 81, "Lu 4f": 17, "the rest": 1}, "shares_of_the_lowest_empty_state_percent": {"Ge 4s": 10, "O 2p": 7, "Lu 5d": 3, "Ge 4p": 1, "the rest": 80}}, "structure": {"cell": {"a": 11.248, "b": 6.337, "c": 5.233}, "sites": [["Na", "4a", 0, 0, 0], ["Lu", "4c", 0.2233, 0.25, 0.4957], ["Ge", "4c", 0.4023, 0.25, 0.0531], ["O", "4c", 0.047, 0.25, 0.3278], ["O", "4c", 0.3891, 0.25, 0.7245], ["O", "8d", 0.1753, 0.5401, 0.7092]], "relaxed_in": "r²SCAN", "starting_structure": "a calculated one from the Materials Project"}, "ground_state": {"method": "r²SCAN", "program": "our DFT code", "energy_above_hull_meV_per_atom": 0, "magnetic_order": "none"}, "notes_on_the_results": {"notes": ["The rest of the states lies in shells that aren't named, such as most elements' outer s, or in no orbital, as between the atoms. At the conduction-band bottom it is so large that the named shells are a poor description. Most metals' empty p shells aren't projected on, so their neighbours' counts and shares take in part of that weight."]}, "run_times": {"this_property": ["Our DFT code, r²SCAN single point with density of states (28 atoms, 60 k-points, 495-point k-mesh for the density of states): 46 s on 16 vCPUs (AMD EPYC)."]}}